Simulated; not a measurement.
{"material": "amorphous SiO₂/largely crystalline HfO₂ with an oxide layer of 75% Li and 25% Ta", "family": "dipole layers between amorphous silica and largely crystalline hafnia", "design": {"dopant": "Ta", "codopant": "Li", "share": 75}, "added_cations_1e14_per_cm2": {"Li": 5.44, "Ta": 1.81}, "method": "Learned potentials made this structure. NEP89 quenched the two films, and PET-MAD relaxed them, and then, with every mass set to 25 u, melted the middle of the stack at 5000 K, held it at 3200 K for 4.5 ps, cooled it to 1400 K in 9 ps and then to 100 K, and relaxed it. r²SCAN at 500 eV (PAW, Γ point, dipole correction) then relaxed it for up to 12 steps, towards 0.12 eV/Å. Atoms tagged 0 stayed where the potentials put them, and those tagged 2 moved as one body. The undoped stacks' and crystalline oxides' values were calculated beforehand in the DFT code, with the same PAW files. A threshold shift is the vacuum step of a blank, which is the same stack with a layer of HfO₂, less this stack's.", "check_against_measurements": "This method missed its check: for six elements, differences between mean shifts were 0.32 V off, where 0.25 was allowed and predicting no change gives 0.44. That supports a large change's direction, and not its size. The other quantities are unchecked. No measured shift was compared for Li.", "limits": "There is no silicon channel, gate metal or fixed charge, and the layer was put at the interface by hand. The potentials have no explicit long-range electrostatics. PET-MAD's energies favour large dipoles more than r²SCAN's do, so it probably exaggerates differences between layers. The slab's free faces can set its gap. The melt's height is fixed by an assumed volume for each oxide, which the added thickness mostly repeats.", "note": "This is one small glass. Its step scatters from glass to glass by 0.6 to 1.2 V, depending on the layer, so only the mean of many is a prediction. A state's shares are as the DFT code divides it among the atoms, and another division would give other shares.", "zero_of_the_shifts": "The blank only adds HfO₂ to HfO₂, which should shift nothing, yet its vacuum step lies 0.26 ± 0.05 V from that of the stack with no layer, for an unknown cause. So the zero of these shifts is unsure by about that much, and those from the blank were mostly more negative than the measured ones.", "threshold_shift_of_all_cells_V": {"mean": -0.899, "standard_error": 0.077, "cells": 127, "mean_from_the_stack_with_no_layer": -0.644}, "r2SCAN": {"vacuum_step_hafnia_less_silica_eV": 0.142, "slab_gap_eV": 3.416, "highest_filled_state_shares": {"O": 0.95, "Si": 0.0, "Hf": 0.05, "Ta": 0.0, "Li": 0.0}, "lowest_empty_state_shares": {"O": 0.35, "Si": 0.03, "Hf": 0.06, "Ta": 0.56, "Li": 0.01}, "threshold_shift_V": -1.494, "largest_force_left_eV_per_angstrom": 0.056, "dopants": {"Li": {"effective_coordination_number": 2.93, "oxygen_bond_angstrom": 1.924, "share_of_its_oxygens_on_Si": 0.35, "share_of_its_oxygens_on_Hf": 0.71}, "Ta": {"effective_coordination_number": 4.87, "oxygen_bond_angstrom": 1.934, "share_of_its_oxygens_on_Si": 0.55, "share_of_its_oxygens_on_Hf": 0.55}}, "Si_O_Si_bridges": 42, "oxygens_on_one_Si": 12, "O_O_bonds": 0}, "structure_from_the_learned_potentials": {"cell_angstrom": [10.5, 10.5, 28.0], "elements": "O O O O Si O O Si O Si O Si O O O O O Si Si O O Si Si Si O Si O O O Si O O O Si Si O O O Si O Si O O Si O Si O O Si O O O O O Si O O O O O O Si O Si Si O O O Si O O Si O O Hf O O O O O Hf O Hf Hf O O O Hf Hf O Hf Hf O O Hf Hf O O O O O O O O O Hf O O Hf Hf O O O O O O O Hf O O O Hf Hf Hf O Hf Hf O O O Hf O O O Hf O O O Hf O Hf O Hf O Ta O Li O O O O Li O Li Li Li O Li Ta O", "tags": "1110101011001110101010100111111101010000011100000000000110011100111100011122121222121121222221111111221212212122121121211121112222122112211121221111111111111111", "positions_angstrom": [[2.491, 5.852, 11.436], [7.656, 8.184, 9.738], [9.855, 1.416, 11.854], [5.884, 2.443, 5.569], [2.392, 2.886, 14.977], [0.564, 1.267, 5.484], [7.203, 1.865, 12.339], [8.22, 1.629, 8.369], [8.723, 5.937, 9.458], [3.836, 5.591, 10.566], [4.979, 0.571, 7.335], [3.121, 4.092, 7.752], [6.828, 9.579, 11.727], [0.861, 9.899, 9.963], [0.814, 7.163, 12.918], [8.508, 2.124, 5.33], [9.256, 8.463, 11.862], [9.2, 8.319, 5.947], [1.5, 8.663, 9.083], [8.0, 7.351, 5.341], [5.492, 0.944, 9.868], [5.835, 0.018, 8.588], [8.132, 9.13, 10.926], [1.862, 1.843, 8.847], [3.276, 1.653, 5.701], [4.326, 8.02, 8.999], [8.256, 2.141, 9.869], [3.383, 4.828, 9.196], [10.362, 5.485, 11.442], [1.061, 6.591, 11.389], [8.472, 3.911, 11.472], [0.984, 7.403, 9.99], [7.012, 6.582, 7.618], [8.787, 5.427, 11.006], [3.934, 6.487, 6.239], [3.062, 8.951, 9.301], [9.583, 1.3, 7.566], [5.411, 6.386, 5.545], [4.66, 1.943, 6.519], [0.157, 7.94, 5.297], [6.974, 6.236, 6.016], [8.943, 10.316, 10.184], [2.993, 1.561, 9.993], [8.464, 2.305, 11.467], [1.915, 0.639, 7.755], [9.534, 1.0, 5.963], [1.792, 3.168, 7.884], [2.84, 7.321, 5.38], [8.152, 7.243, 8.578], [7.395, 0.229, 8.181], [2.162, 9.77, 5.494], [4.149, 7.168, 7.681], [7.429, 4.682, 5.698], [3.195, 5.057, 6.464], [1.643, 8.293, 5.877], [4.21, 9.997, 11.614], [4.544, 7.007, 10.208], [9.048, 9.944, 5.696], [7.467, 2.858, 7.611], [7.718, 6.235, 11.93], [4.583, 2.055, 12.061], [5.44, 9.412, 12.579], [4.41, 3.12, 7.608], [1.981, 0.748, 6.11], [4.233, 0.984, 10.913], [0.473, 1.859, 9.683], [5.567, 8.981, 8.784], [3.951, 2.248, 14.899], [7.337, 3.072, 6.003], [9.196, 7.953, 7.55], [1.437, 8.235, 7.474], [10.344, 0.573, 10.439], [7.777, 5.511, 17.233], [0.458, 8.852, 19.101], [2.246, 0.52, 22.275], [0.494, 6.919, 22.699], [2.324, 0.956, 17.803], [2.25, 9.767, 20.69], [7.498, 8.373, 19.092], [5.747, 9.774, 20.687], [9.245, 0.522, 22.273], [5.747, 7.247, 20.888], [9.071, 9.672, 18.609], [5.746, 0.524, 22.271], [9.33, 4.311, 14.42], [6.125, 8.442, 16.761], [5.746, 1.997, 20.881], [7.688, 4.054, 15.499], [7.498, 8.361, 21.171], [7.497, 4.479, 22.644], [5.746, 5.774, 22.276], [0.498, 3.107, 21.173], [3.998, 4.478, 22.647], [0.319, 3.137, 18.952], [0.51, 5.373, 14.189], [0.637, 2.107, 17.24], [9.801, 6.895, 15.029], [6.076, 3.935, 13.692], [2.112, 7.969, 17.27], [5.803, 3.419, 16.864], [0.496, 4.477, 22.644], [9.247, 7.242, 20.878], [7.45, 0.369, 18.419], [7.5, 6.921, 22.698], [4.19, 5.737, 18.026], [7.497, 3.111, 21.17], [2.246, 7.24, 20.884], [9.1, 8.554, 16.93], [3.995, 8.359, 21.174], [9.333, 4.526, 18.506], [7.497, 9.729, 22.646], [0.495, 9.726, 22.641], [7.512, 3.55, 19.083], [2.247, 1.99, 20.883], [4.968, 0.383, 17.19], [4.033, 8.82, 19.062], [3.994, 6.92, 22.703], [5.678, 4.542, 18.526], [9.248, 1.993, 20.883], [1.915, 3.908, 13.845], [4.305, 3.082, 18.964], [2.259, 6.023, 17.496], [3.996, 3.11, 21.172], [6.098, 5.989, 12.984], [2.466, 3.387, 16.592], [2.252, 9.53, 18.515], [2.246, 5.77, 22.276], [5.746, 4.525, 20.689], [3.996, 1.67, 22.699], [3.998, 9.728, 22.648], [4.141, 2.155, 17.206], [7.495, 1.671, 22.696], [9.244, 9.77, 20.688], [10.064, 0.515, 17.426], [5.901, 9.556, 18.471], [9.247, 4.519, 20.686], [0.496, 1.668, 22.702], [0.316, 5.826, 18.103], [7.65, 7.382, 16.171], [10.363, 9.866, 14.282], [9.246, 5.773, 22.27], [9.203, 3.239, 16.89], [0.497, 8.356, 21.17], [2.249, 4.519, 20.691], [9.606, 8.319, 13.747], [6.918, 5.951, 14.833], [7.686, 2.076, 17.834], [7.89, 8.546, 14.42], [4.963, 4.945, 11.518], [7.103, 2.029, 15.094], [5.515, 10.492, 13.816], [0.133, 7.473, 16.854], [5.28, 7.848, 12.995], [5.537, 9.848, 15.624], [0.151, 1.146, 13.768], [9.441, 10.156, 15.889], [1.68, 5.81, 15.661], [5.774, 3.289, 11.246], [5.785, 2.036, 13.777], [1.158, 1.828, 15.187]]}, "structure_after_r2SCAN": {"cell_angstrom": [10.5, 10.5, 28.0], "elements": "O O O O Si O O Si O Si O Si O O O O O Si Si O O Si Si Si O Si O O O Si O O O Si Si O O O Si O Si O O Si O Si O O Si O O O O O Si O O O O O O Si O Si Si O O O Si O O Si O O Hf O O O O O Hf O Hf Hf O O O Hf Hf O Hf Hf O O Hf Hf O O O O O O O O O Hf O O Hf Hf O O O O O O O Hf O O O Hf Hf Hf O Hf Hf O O O Hf O O O Hf O O O Hf O Hf O Hf O Ta O Li O O O O Li O Li Li Li O Li Ta O", "tags": "1110101011001110101010100111111101010000011100000000000110011100111100011122121222121121222221111111221212212122121121211121112222122112211121221111111111111111", "positions_angstrom": [[2.538, 5.82, 11.417], [7.67, 8.18, 9.743], [9.888, 1.409, 11.823], [5.884, 2.443, 5.569], [2.575, 3.024, 14.893], [0.564, 1.267, 5.484], [7.254, 1.921, 12.284], [8.22, 1.629, 8.369], [8.765, 5.944, 9.429], [3.886, 5.604, 10.547], [4.979, 0.571, 7.335], [3.121, 4.092, 7.752], [6.877, 9.634, 11.688], [0.899, 9.91, 9.972], [0.955, 7.269, 12.838], [8.508, 2.124, 5.33], [9.334, 8.51, 11.81], [9.2, 8.319, 5.947], [1.546, 8.702, 9.064], [8.0, 7.351, 5.341], [5.503, 0.958, 9.849], [5.835, 0.018, 8.588], [8.175, 9.15, 10.904], [1.862, 1.843, 8.847], [3.276, 1.653, 5.701], [4.338, 8.048, 8.979], [8.285, 2.161, 9.854], [3.415, 4.838, 9.18], [10.43, 5.557, 11.414], [1.15, 6.628, 11.342], [8.588, 3.938, 11.441], [1.087, 7.411, 9.938], [7.012, 6.582, 7.618], [8.862, 5.461, 10.986], [3.934, 6.487, 6.239], [3.106, 9.032, 9.239], [9.583, 1.3, 7.566], [5.411, 6.386, 5.545], [4.66, 1.943, 6.519], [0.157, 7.94, 5.297], [6.974, 6.236, 6.016], [8.968, 10.321, 10.112], [3.002, 1.586, 9.996], [8.532, 2.338, 11.438], [1.915, 0.639, 7.755], [9.534, 1.0, 5.963], [1.792, 3.168, 7.884], [2.84, 7.321, 5.38], [8.152, 7.243, 8.578], [7.395, 0.229, 8.181], [2.162, 9.77, 5.494], [4.149, 7.168, 7.681], [7.429, 4.682, 5.698], [3.195, 5.057, 6.464], [1.643, 8.293, 5.877], [4.254, 10.059, 11.628], [4.517, 7.058, 10.204], [9.048, 9.944, 5.696], [7.467, 2.858, 7.611], [7.784, 6.268, 11.892], [4.652, 2.122, 12.043], [5.505, 9.482, 12.568], [4.41, 3.12, 7.608], [1.981, 0.748, 6.11], [4.271, 1.046, 10.917], [0.472, 1.862, 9.662], [5.601, 8.973, 8.753], [4.124, 2.359, 14.84], [7.337, 3.072, 6.003], [9.196, 7.953, 7.55], [1.437, 8.235, 7.474], [10.357, 0.571, 10.416], [7.981, 5.657, 17.139], [0.676, 9.017, 18.964], [2.473, 0.702, 22.155], [0.72, 7.101, 22.579], [2.517, 1.125, 17.707], [2.476, 9.949, 20.57], [7.717, 8.532, 18.964], [5.974, 9.956, 20.567], [9.472, 0.704, 22.153], [5.973, 7.429, 20.768], [9.284, 9.832, 18.492], [5.973, 0.706, 22.151], [9.518, 4.436, 14.324], [6.286, 8.565, 16.663], [5.973, 2.179, 20.761], [7.892, 4.173, 15.438], [7.724, 8.543, 21.051], [7.724, 4.661, 22.524], [5.972, 5.956, 22.156], [0.724, 3.289, 21.053], [4.224, 4.66, 22.527], [0.529, 3.302, 18.832], [0.701, 5.503, 14.123], [0.821, 2.259, 17.136], [9.985, 7.012, 14.968], [6.159, 4.018, 13.612], [2.35, 8.124, 17.165], [6.022, 3.544, 16.762], [0.723, 4.659, 22.524], [9.474, 7.424, 20.758], [7.66, 0.524, 18.295], [7.726, 7.103, 22.578], [4.414, 5.887, 17.891], [7.724, 3.293, 21.05], [2.473, 7.422, 20.764], [9.272, 8.72, 16.796], [4.222, 8.541, 21.054], [9.552, 4.685, 18.41], [7.723, 9.911, 22.526], [0.722, 9.908, 22.521], [7.732, 3.712, 18.967], [2.473, 2.172, 20.763], [5.133, 0.529, 17.098], [4.25, 8.98, 18.95], [4.221, 7.102, 22.583], [5.897, 4.699, 18.416], [9.474, 2.175, 20.763], [2.117, 4.047, 13.758], [4.521, 3.249, 18.861], [2.474, 6.182, 17.394], [4.222, 3.292, 21.052], [6.179, 6.057, 12.97], [2.65, 3.542, 16.494], [2.476, 9.697, 18.41], [2.472, 5.952, 22.156], [5.972, 4.707, 20.569], [4.222, 1.852, 22.579], [4.224, 9.91, 22.528], [4.32, 2.303, 17.133], [7.722, 1.853, 22.576], [9.47, 9.952, 20.568], [10.258, 0.671, 17.293], [6.113, 9.712, 18.365], [9.474, 4.701, 20.566], [0.723, 1.85, 22.582], [0.53, 5.998, 18.001], [7.823, 7.518, 16.097], [10.503, 9.996, 14.189], [9.473, 5.955, 22.15], [9.402, 3.392, 16.784], [0.724, 8.538, 21.05], [2.475, 4.701, 20.571], [9.76, 8.428, 13.692], [7.09, 6.048, 14.756], [7.836, 2.239, 17.724], [8.036, 8.641, 14.324], [5.058, 5.0, 11.459], [7.314, 2.141, 14.999], [5.617, 10.569, 13.796], [0.337, 7.671, 16.827], [5.344, 7.919, 12.988], [5.48, 9.869, 15.572], [0.363, 1.245, 13.673], [9.552, 10.344, 15.77], [1.902, 5.968, 15.556], [5.867, 3.355, 11.296], [5.923, 2.114, 13.769], [1.349, 1.962, 15.084]]}, "run_times": ["melt and quench of 2 cells with the learned potential PET-MAD, 64 runs (160 atoms): 2,686 to 5,239 s each on 4 vCPUs (AMD EPYC, Intel Xeon).", "r²SCAN relaxation, 127 runs (160 atoms): 99 to 911 s each on 16 vCPUs (AMD EPYC, Intel Xeon).", "HSE06 single point, 3 runs (160 atoms): 622 to 738 s each on 16 vCPUs (Intel Xeon)."]}